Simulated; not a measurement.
{"formula": "Li2Pt3B", "space_group": "P4_332", "property": "sound speeds, the Debye temperature, and rough estimates of the thermal conductivity", "method": {"name": "Christoffel's equation for sound, starting from the crystal as relaxed in optB88-vdW", "program": "VASP 6.6.1", "in_general": "The elastic constants, from strained cells in the ground state's own method, give the speeds and the Debye temperature. Cahill's model gives the conductivity of a glass, and Slack's formula a rough one for the crystal, with no scattering calculated and the anharmonicity guessed from Poisson's ratio. In our test on 51 measured crystals, with r²SCAN's elastic constants, Slack's was typically off by a factor of 2.6, either way. The ground state's own program gives the stresses. Our own scripts fit the elastic constants to them, and apply the published formulas."}, "structure": {"cell": {"a": 6.841}, "sites": [["Li", "8c", 0.4471, 0.4471, 0.4471], ["Pt", "12d", 0.125, 0.6883, 0.5617], ["B", "4a", 0.125, 0.125, 0.125]], "relaxed_in": "optB88-vdW", "starting_structure": "a measured one from the Crystallography Open Database"}, "values": {"longitudinal_sound_speed_of_a_polycrystal_in_km/s": null, "shear_sound_speed_of_a_polycrystal_in_km/s": null, "Debye_mean_of_the_sound_speeds_in_km/s": null, "highest_sound_speed_in_any_direction_in_km/s": null, "lowest_sound_speed_in_any_direction_in_km/s": null, "acoustic_impedance_of_a_polycrystal_in_MRayl": null, "Debye_temperature_from_the_elastic_constants_in_K": null, "least_lattice_thermal_conductivity_at_300_K_by_Cahill's_model_in_W/(m_K)": null, "lattice_thermal_conductivity_at_300_K_by_Slack's_formula_in_W/(m_K)": null}, "notes_on_the_results": {"notes": ["Sound, from the elastic constants by VASP's optB88-vdW: not settled. Two cells with opposite strains lie on average 5.34 meV per atom lower than they would if their stress were linear in the strain, so the stresses give no reliable elastic constants. That happens where a strain of that size tips the atoms towards another arrangement."]}, "run_times": {"this_calculation": ["The learned potential PET-OMat, finite-difference Hessian to precondition DFT's relaxation, 3 runs (24 atoms): 10 to 12 s each on 4 vCPUs, summing to 33 s.", "VASP, optB88-vdW relaxation in a fixed cell for the elastic constants, 3 runs (24 atoms, 9×9×9 k-mesh): from 4.7 min (2 steps) to 88 min (12 steps) on 32 vCPUs (AMD EPYC), summing to 2.5 h.", "VASP, optB88-vdW single point for the elastic constants (24 atoms, 9×9×9 k-mesh): 3.3 min on 32 vCPUs (AMD EPYC).", "Together these used 83 vCPU-hours."]}}